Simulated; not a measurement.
{"formula": "Cs2LiInAs2", "space_group": "Ibam", "property": "relaxed structure and formation energy", "method": {"name": "r²SCAN+rVV10", "program": "dft"}, "notes": ["A learned potential took the relaxation's first steps, and DFT finished it. No distortion of lower symmetry was looked for, except any that an order of spins or orbitals brings, so the crystal may be unstable against one.", "The hull is built from a list of measured and predicted phases of these elements, in the same method. Most of those were relaxed by a learned potential and then loosely by DFT, which in a few left the potential's cell as it was.", "The formation energy is relative to bcc Cs, bcc Li, fcc In and grey As.", "The gap in r²SCAN+rVV10 is typically 20 to 30% too narrow, by our tests."], "values": {"formation_energy_eV_per_atom": -0.722, "energy_above_hull_meV_per_atom": 8, "cohesive_energy_eV_per_atom": 2.71, "band_gap_eV": 1.3, "gap_is_direct": false, "least_direct_gap_eV": 1.38, "density_g_per_cm3": 4.85, "volume_Å3_per_atom": 30.64, "magnetic_order": "none", "dimensions_of_bonding": 3, "is_polar": false, "nearest_neighbours_Å": {"In–As": 2.71, "Li–As": 2.81, "Cs–As": 3.59}, "neighbours": {"Cs": "5 As (1 at 3.59, 3 at 3.65 and 1 at 3.96 Å), 2 Li at 3.71 Å and 2 In at 3.81 Å [1 more As at 4.40 Å]", "Li": "4 As at 2.81 Å and 2 In at 3.30 Å [LiAs₄ tetrahedron, angles 104 to 118°]", "In": "4 As at 2.71 Å, 2 Li at 3.30 Å and 2 In at 3.33 Å [InAs₄ tetrahedron, angles 104 to 115°]", "As": "2 In at 2.71 Å, 2 Li at 2.81 Å and 5 Cs (1 at 3.59, 3 at 3.65 and 1 at 3.96 Å)"}, "shortest_distances_of_other_pairs_Å": {"Li–Li": 3.33}, "lowest_mixture_of_other_formulas": [{"formula": "Cs5In3As4", "space_group": "P2_1/c", "share_of_atoms": 0.667, "formation_energy_eV_per_atom": -0.643, "structure_is_from": "the Materials Project"}, {"formula": "Li3As", "space_group": "P6_3/mmc", "share_of_atoms": 0.222, "formation_energy_eV_per_atom": -0.815, "structure_is_from": "the Materials Project"}, {"formula": "CsAs", "space_group": "P2_12_12_1", "share_of_atoms": 0.111, "formation_energy_eV_per_atom": -0.621, "structure_is_by_analogy": true}], "energy_above_that_mixture_meV_per_atom": -43}, "structure": {"cell": {"a": 6.605, "b": 16.708, "c": 6.664}, "sites": [["Cs", "8j", 0.2334, 0.176, 0], ["Li", "4a", 0, 0, 0.25], ["In", "4b", 0.5, 0, 0.25], ["As", "8j", 0.2377, 0.4128, 0]], "relaxed_in": "r²SCAN+rVV10", "before_relaxation": {"source": "a calculated one, made by putting other elements into a structure from the Materials Project or the Crystallography Open Database and relaxing it with the learned potential PET-OMat", "space_group": "Ibam", "cell": {"a": 6.726, "b": 17.095, "c": 6.782}, "sites": [["Cs", "8j", 0.2334, 0.1709, 0], ["Li", "4a", 0, 0, 0.25], ["In", "4b", 0.5, 0, 0.25], ["As", "8j", 0.2358, 0.4135, 0]]}}, "notes_on_the_results": {"notes": ["Through its 4 As, Li shares edges with 2 Li and 2 In, and corners with 4 In. Through its 4 As, In shares edges with 2 Li and 2 In, and corners with 4 Li. That count leaves out Cs.", "The crystal lies 8 meV per atom above another structure of this formula, one built by analogy with a form of K₂LiInAs₂, in space group Cmce. That structure has a formation energy of −0.731 eV per atom and 30.3 Å³ per atom, and is listed with 24 atoms in its primitive cell. On its own mesh of k-points, that structure's gap is 1.2 eV in r²SCAN+rVV10.", "The CsAs in the mixture lies 23 meV per atom below a measured form, which is in space group P-62m (COD 7222736).", "The relaxed crystal is itself among the listed phases, one from OQMD.", "No moments survive from a start with parallel spins.", "The band gap is indirect, from the zone-boundary point k = (0, 1, 0) to Γ. The least direct gap lies at Γ. Here k is in the reciprocal axes of the conventional cell."], "on_the_method": {"known_error": "On compounds with a large volume per atom in our tests, it missed measured formation enthalpies by 0.06 eV per atom and volumes by 1.7% on average. Its competing phases and elements may have used any of our builds. Put on one zero, their energies agreed within 0.13 meV per atom in nine of ten, but about one magnetic run in fifty ended in another state."}}, "run_times": {"relaxation_and_ground_state": ["The learned potential PET-MAD, first guess at the structure, which DFT may not use (12 atoms): 18 s on 4 vCPUs (AMD EPYC).", "r²SCAN+rVV10 single point, 2 runs (12 atoms): 29 s (32 k-points, spin-polarised) and 35 s (120 k-points) on 4 vCPUs (Intel Xeon).", "r²SCAN+rVV10 relaxation (12 atoms, 32 k-points, 6 steps): 11 s on 16 vCPUs (Intel Xeon).", "r²SCAN+rVV10 single point with band energies (12 atoms, 32 k-points, bands at 60 k-points): 11 s on 16 vCPUs (Intel Xeon).", "r²SCAN+rVV10 single point with band energies (12 atoms, 32 k-points, bands at 16 k-points): 28 s on 4 vCPUs (Intel Xeon).", "Together these used 13 vCPU-minutes."]}}